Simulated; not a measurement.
{"formula": "Sr2Ga3Si2", "space_group": "C2/m", "property": "plasma frequency and Fermi velocity", "method": {"name": "r²SCAN", "program": "The DFT code and BoltzTraP2 26.3.1", "known_error": "In our tests on 28 metals, its plasma frequencies missed the measured ones by 13% in the median and were mostly too high, most of all in the magnets Fe and FeSn, at 1.7 and 2.6 times the measured."}, "notes": ["BoltzTraP2 interpolated the bands from 946 irreducible k-points. The sums over the Fermi surface are at 300 K, without spin–orbit coupling. The plasma frequency is Drude's, unscreened. All electrons are taken to have one mean free path λ, which isn't calculated. Correlations that make electrons heavier are left out."], "values": {"plasma_frequency_eV": 3.7, "rms_fermi_velocity_1e5_m_per_s": 5.83, "resistivity_times_mean_free_path_1e-16_ohm_m2": 22.0, "lowest_plasma_frequency_eV": 2.95, "highest_plasma_frequency_eV": 4.19, "resistivity_times_mean_free_path_along_best_axis_1e-16_ohm_m2": 18.0, "resistivity_times_mean_free_path_along_worst_axis_1e-16_ohm_m2": 31.9}, "structure": {"cell": {"a": 12.076, "b": 4.096, "c": 6.705, "beta": 99.31}, "sites": [["Sr", "4i", 0.3356, 0, 0.2709], ["Ga", "2a", 0, 0, 0], ["Ga", "4i", 0.3739, 0, 0.7984], ["Si", "4i", 0.0605, 0, 0.3774]], "relaxed_in": "r²SCAN", "starting_structure": "a calculated one from the Alexandria database"}, "ground_state": {"method": "r²SCAN", "program": "dft", "energy_above_hull_meV_per_atom": 128, "magnetic_order": "none"}, "notes_on_the_results": {"notes": ["The plasma frequency is 4.19 eV at 4° from the normal to the ab plane, 3.84 along b and 2.95 at 4° from a, with a root mean square of 3.70. On their own k-mesh, these sums have 0.36 states per eV and atom at the Fermi level.", "The resistivity times λ is 18.0 × 10⁻¹⁶ Ω m² at 2° from the normal to the ab plane, 20.2 along b and 31.9 at 2° from a, with a harmonic mean of 22.0."]}, "run_times": {"this_property": ["r²SCAN single point with band energies, 5 runs (7 atoms, 288 k-points): from 8 s (bands at 137 k-points) to 17 s (bands at 946 k-points) on 16 vCPUs, summing to 61 s.", "BoltzTraP2, band interpolation and Boltzmann transport, 3 runs (7 atoms, 3 bands): from 4 s (137 irreducible k-points) to 8 s (946 irreducible k-points) on 4 vCPUs (AMD EPYC), summing to 17 s.", "Together these used 17 vCPU-minutes."]}}